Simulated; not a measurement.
{"formula": "FePtSb6", "space_group": "C2/m", "property": "a calculation that gave no result", "of": {"calculation": "a search for hops corrected in HSE06", "settings": {"ion": "Sb", "by": "interstitial", "charge": 0, "directions": 1}}, "method": {"name": "a search for hops corrected in HSE06, for the crystal as relaxed in r²SCAN+rVV10", "program": "dft"}, "notes": ["The remaining notes are on the crystal's structure and ground state.", "Without spin–orbit coupling, a narrow gap in r²SCAN+rVV10 of a compound of Sb, Te, Hg or Tl can be too wide as well as too narrow."], "structure": {"cell": {"a": 13, "b": 9.189, "c": 9.207, "beta": 134.86}, "sites": [["Fe", "4e", 0.25, 0.25, 0], ["Pt", "4f", 0.25, 0.25, 0.5], ["Sb", "4i", 0.151, 0, 0.3014], ["Sb", "4i", 0.1745, 0, 0.0148], ["Sb", "8j", 0.0099, 0.3442, 0.8478], ["Sb", "8j", 0.155, 0.1627, 0.6651]], "relaxed_in": "r²SCAN+rVV10", "starting_structure": "a calculated one from the Alexandria database"}, "ground_state": {"method": "r²SCAN+rVV10", "program": "dft", "energy_above_hull_meV_per_atom": 0, "magnetic_order": "none"}, "notes_on_the_results": {"notes": ["No barrier is given for interstitial Sb in a neutral cell, since DFT moves the atoms at the two ends of one hop by over a third of its length in all, so one end may have slid into the other. The search ran in the learned potential PET-OMat, in a supercell of 48 atoms that repeats every 9.2 Å, with the crystal's lattice held. The supercell is neutral, but its interstitial may pass charge to the crystal's bands, and a real one may be charged. The lattice is r²SCAN+rVV10's, and HSE06's own could give another barrier. Nothing is added to HSE06 for the dispersion forces that the ground state's method has. r²SCAN+rVV10 by the DFT code ran first, and put the saddle that seems to limit the path at 1.27 eV above one form of the interstitial, which needn't be the lowest in r²SCAN+rVV10, with no correction for the cell's size. That isn't HSE06's value. As the potential relaxes it, without DFT, the interstitial can rest in several forms. Form A is at (0.50, 0.00, 0.50), with 12 Sb at 3.22 to 3.57 Å, 4 Pt at 3.97 to 4.03 Å and 4 Fe at 4.01 Å. Form B, which is 0.01 eV lower, is at (0.45, 0.06, 0.40), with 1 Fe at 2.93 Å and 6 Sb at 2.96 to 3.42 Å. Form C, which is 0.68 eV higher, is spread out, with 4 Sb atoms off their sites in place of 3, whose sites span 3.39 Å. In HSE06, with the potential's correction for the cell's size, form B is the lowest, and form A is 0.02 eV higher. As DFT relaxed form B, an atom moved 0.8 Å, so its energy may be another form's. Energies are counted from the interstitial's lowest form, and the potential's values, with the same correction for the cell's size, are in brackets. Those values, all of the potential's other figures below and the lengths of the hops come from structures that the potential relaxed and DFT didn't. The interstitial's hops calculated in HSE06 are one from form B to form C, in which 4 atoms move, but not in step, by 2.37, 1.74, 1.66 and 1.08 Å, with its saddle at 1.37 eV (1.28); one from form A to form C, in which 5 atoms move, but not in step, by 3.46, 2.76, 1.66, 1.08 and 1.04 Å, at 1.42 eV (1.06); one from form B to form C, in which 5 atoms move, but not in step, by 3.37, 2.76, 1.66, 1.08 and 1.04 Å, at 1.42 eV (1.06); one from form B to form C, in which 5 atoms move, but not in step, by 3.82, 2.76, 1.66, 1.08 and 1.04 Å, at 1.43 eV (1.08). The potential's own energies, on structures that it relaxed and DFT didn't, give 1.06 eV. Taken as they stand, DFT's give a path along b at 1.37 eV, which includes −0.03 eV for the cell's size, from structures that the potential relaxed and DFT didn't. That figure fails a check, so it may be far off, and doesn't count as a value. The path also needs 1 other kind of hop, with a lower saddle, which only the potential calculated. Within one search, any second potential only recalculates the energies, with no atom moved, and its figures aren't given here."]}, "run_times": {"this_calculation": ["HSE06 single point (16 atoms, 2×2×2 k-mesh): 12 s on 16 vCPUs (AMD EPYC).", "HSE06 single point, 20 runs (49 atoms, 6 k-points, spin-polarised): 3.3 to 7.2 min each on 32 vCPUs, summing to 95 min.", "r²SCAN+rVV10 single point (16 atoms, 2×2×2 k-mesh): 12 s on 4 vCPUs (AMD EPYC).", "r²SCAN+rVV10 single point, 14 runs (49 atoms, 6 k-points, spin-polarised): 22 to 67 s each on 16 vCPUs (AMD EPYC), summing to 11 min.", "The learned potential PET-MAD, relaxations and nudged elastic bands for an interstitial's hops, then single points of the smaller cell in PET-OMat (49 atoms, at least 25 paths, minima and saddles relaxed again with 241 atoms): 98 min on 16 vCPUs (Intel Xeon).", "The learned potential PET-OMat, relaxations and nudged elastic bands for an interstitial's hops, then single points of the smaller cell in PET-MAD (49 atoms, at least 21 paths, minima and saddles relaxed again with 241 atoms): 97 min on 16 vCPUs (Intel Xeon).", "The learned potential PET-OMat, finite-difference Hessian to precondition DFT's steps, 6 runs (49 atoms): 27 to 41 s each on 4 vCPUs (AMD EPYC), summing to 3.6 min.", "Together these used 106 vCPU-hours."]}}